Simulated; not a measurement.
{"formula": "Hg4Te3Se", "space_group": "Pmn2_1", "property": "phonon spectrum", "method": {"name": "harmonic phonons by finite displacements in r²SCAN+rVV10", "program": "Our DFT code for the forces and phonopy 4.13 for the interpolation, with our own scripts for the force constants and sums", "known_error": "In our tests of r²SCAN, 11 of 136 crystals with a measured structure had an imaginary mode, and in 7 crystals whose lowest mode was at 20i to 73i cm⁻¹, VASP's lay within 9 cm⁻¹ of it."}, "notes": ["The electrons are smeared by 0.15 eV, which weakens any anomaly that comes from the Fermi surface.", "The zone's boundary is listed only where a wave doubles the cell.", "The k-points can move a metal's low modes far: in our tests a denser mesh raised one by half in one metal, and made a large imaginary one real in another.", "A negative frequency is an imaginary one.", "Wavevectors q are in the reciprocal axes of the conventional cell.", "The values leave out spin–orbit coupling."], "caution": "Some of these results are doubtful; see the notes after them.", "structure": {"cell": {"a": 9.084, "b": 7.853, "c": 7.461}, "sites": [["Hg", "2a", 0, 0.1489, 0], ["Hg", "2a", 0, 0.8268, 0.4817], ["Hg", "4b", 0.2422, 0.6688, 0.006], ["Te", "2a", 0, 0.1616, 0.6225], ["Te", "4b", 0.2481, 0.3293, 0.1262], ["Se", "2a", 0, 0.8292, 0.1235]], "relaxed_in": "r²SCAN+rVV10", "starting_structure": "a calculated one from the Alexandria database"}, "values": {"has_imaginary_modes": null, "highest_frequency_cm-1": 165, "optical_frequencies_at_gamma_cm-1": [5, 13, 14, 15, 16, 18, 19, 21, 22, 25, 26, 28, 28, 29, 71, 72, 76, 80, 82, 82, 89, 108, 110, 111, 118, 119, 122, 123, 123, 124, 128, 130, 130, 132, 134, 136, 136, 139, 140, 158, 159, 160, 161, 162, 164], "frequencies_at_zone_boundary_cm-1": {"q = (0, 1/2, 0)": [-3, 9, 13, 14, 16, 16, 17, 18, 18, 19, 20, 20, 25, 26, 28, 28, 53, 54, 75, 75, 79, 82, 85, 88, 114, 116, 117, 118, 122, 123, 123, 126, 126, 128, 131, 133, 133, 134, 134, 134, 138, 138, 156, 159, 161, 162, 164, 164], "q = (1/2, 0, 1/2)": [13, 13, 14, 14, 21, 21, 23, 23, 25, 25, 25, 25, 26, 26, 26, 26, 66, 66, 67, 67, 82, 82, 86, 86, 118, 118, 120, 120, 126, 126, 127, 127, 128, 128, 130, 130, 133, 133, 136, 136, 137, 137, 158, 158, 160, 160, 163, 163], "q = (1/2, 0, 0)": [13, 13, 18, 18, 19, 19, 20, 20, 23, 23, 25, 25, 26, 26, 29, 29, 46, 46, 76, 76, 78, 78, 84, 84, 114, 114, 117, 117, 123, 123, 128, 128, 128, 128, 130, 130, 132, 132, 138, 138, 140, 140, 160, 160, 162, 162, 165, 165], "q = (0, 1/2, 1/2)": [14, 14, 16, 16, 16, 16, 18, 18, 20, 20, 22, 22, 23, 23, 26, 26, 70, 70, 71, 71, 84, 84, 85, 85, 120, 120, 122, 122, 123, 123, 127, 127, 127, 127, 131, 131, 132, 132, 134, 134, 137, 137, 155, 155, 158, 158, 163, 163], "q = (0, 0, 1/2)": [15, 15, 16, 16, 16, 16, 16, 16, 17, 17, 18, 18, 25, 25, 26, 26, 61, 61, 81, 81, 81, 81, 86, 86, 114, 114, 114, 114, 123, 123, 128, 128, 129, 129, 131, 131, 133, 133, 135, 135, 138, 138, 157, 157, 159, 159, 162, 162], "q = (1/2, 1/2, 0)": [15, 15, 17, 17, 20, 20, 21, 21, 23, 23, 24, 24, 26, 26, 26, 26, 63, 63, 63, 63, 81, 81, 85, 85, 117, 117, 120, 120, 123, 123, 123, 123, 130, 130, 131, 131, 132, 132, 136, 136, 138, 138, 160, 160, 162, 162, 163, 163], "q = (1/2, 1/2, 1/2)": [18, 18, 20, 20, 20, 20, 22, 22, 23, 23, 24, 24, 25, 25, 25, 25, 75, 75, 76, 76, 77, 77, 78, 78, 121, 121, 122, 122, 125, 125, 128, 128, 129, 129, 129, 129, 133, 133, 135, 135, 136, 136, 157, 157, 159, 159, 162, 162]}, "dispersion_cm-1": {"(ζ, 0, 0)": {"ζ = 0": [0, 0, 0, 5, 13, 14, 15, 16, 18, 19, 21, 22, 25, 26, 28, 28, 29, 71, 72, 76, 80, 82, 82, 89, 108, 110, 111, 118, 119, 122, 123, 123, 124, 128, 130, 130, 132, 134, 136, 136, 139, 140, 158, 159, 160, 161, 162, 164], "ζ = 1/4*": [-6, 7, 10, 14, 16, 19, 20, 22, 22, 22, 24, 25, 25, 26, 28, 29, 29, 61, 75, 78, 80, 80, 81, 87, 110, 113, 118, 119, 120, 123, 123, 124, 127, 128, 129, 129, 132, 133, 136, 138, 140, 141, 159, 159, 160, 161, 164, 164], "ζ = 1/2": [13, 13, 18, 18, 19, 19, 20, 20, 23, 23, 25, 25, 26, 26, 29, 29, 46, 46, 76, 76, 78, 78, 84, 84, 114, 114, 117, 117, 123, 123, 128, 128, 128, 128, 130, 130, 132, 132, 138, 138, 140, 140, 160, 160, 162, 162, 165, 165]}, "(0, ζ, 0)": {"ζ = 0": [0, 0, 0, 5, 13, 14, 15, 16, 18, 19, 21, 22, 25, 26, 28, 28, 29, 71, 72, 76, 80, 82, 82, 89, 108, 110, 111, 118, 119, 122, 123, 123, 124, 128, 130, 130, 132, 134, 136, 136, 139, 140, 158, 159, 160, 161, 162, 164], "ζ = 1/4*": [-8, 8, 9, 10, 14, 17, 17, 17, 19, 21, 21, 23, 25, 27, 28, 29, 33, 69, 73, 74, 79, 83, 84, 88, 110, 112, 120, 120, 121, 121, 122, 124, 124, 127, 129, 131, 132, 134, 135, 136, 137, 140, 157, 159, 160, 162, 162, 164], "ζ = 7/24*": [-8, 10, 10, 11, 13, 17, 17, 18, 19, 20, 20, 22, 26, 27, 28, 29, 36, 67, 74, 74, 79, 83, 84, 88, 110, 113, 119, 120, 121, 121, 124, 124, 124, 127, 129, 132, 132, 134, 135, 136, 138, 140, 156, 159, 160, 162, 163, 164], "ζ = 1/2": [-3, 9, 13, 14, 16, 16, 17, 18, 18, 19, 20, 20, 25, 26, 28, 28, 53, 54, 75, 75, 79, 82, 85, 88, 114, 116, 117, 118, 122, 123, 123, 126, 126, 128, 131, 133, 133, 134, 134, 134, 138, 138, 156, 159, 161, 162, 164, 164]}, "(0, 0, ζ)": {"ζ = 0": [0, 0, 0, 5, 13, 14, 15, 16, 18, 19, 21, 22, 25, 26, 28, 28, 29, 71, 72, 76, 80, 82, 82, 89, 108, 110, 111, 118, 119, 122, 123, 123, 124, 128, 130, 130, 132, 134, 136, 136, 139, 140, 158, 159, 160, 161, 162, 164], "ζ = 1/4*": [9, 9, 10, 12, 16, 16, 16, 17, 18, 20, 21, 21, 23, 25, 28, 29, 37, 75, 75, 76, 80, 83, 83, 88, 111, 112, 117, 117, 119, 122, 123, 125, 126, 129, 131, 131, 132, 134, 135, 137, 139, 139, 157, 158, 159, 161, 163, 163], "ζ = 1/2": [15, 15, 16, 16, 16, 16, 16, 16, 17, 17, 18, 18, 25, 25, 26, 26, 61, 61, 81, 81, 81, 81, 86, 86, 114, 114, 114, 114, 123, 123, 128, 128, 129, 129, 131, 131, 133, 133, 135, 135, 138, 138, 157, 157, 159, 159, 162, 162]}}, "density_of_states": {"bin_width_cm-1": 10, "percent_of_modes": [2, 13, 18, 0, 0, 1, 2, 6, 7, 0, 0, 6, 16, 15, 0, 6, 6], "percent_imaginary": 0.6}, "mean_frequency_cm-1": null, "zero_point_energy_meV_per_atom": null, "vibrational_entropy_J_per_K_mol_atoms": null, "isochoric_heat_capacity_J_per_K_mol_atoms": null}, "ground_state": {"method": "r²SCAN+rVV10", "program": "our DFT code", "energy_above_hull_meV_per_atom": 16, "magnetic_order": "none"}, "notes_on_the_results": {"notes": ["The force constants are from frozen waves at 8 distinct wavevectors, on a superlattice that is at least 14 Å across. The softest waves were calculated again with more k-points. One more wave was calculated, where the interpolation was imaginary.", "It isn't settled whether any mode is imaginary. The lowest calculated mode is 3i cm⁻¹ at q = (0, 1/2, 0). That mode's stiffness is within the calculation's noise of zero. It has 81% of its kinetic energy on Hg and 15% on Te. Hg moves furthest.", "The sums over the modes don't count as values, since they need every mode to be real, which is in doubt. With every imaginary mode, which is 0.6% of all, taken as a real one of the same size, the sums over the zone give a mean frequency of 87 cm⁻¹, a zero-point energy of 16.2 meV per atom, and at 298 K an entropy of 54.8 and a heat capacity of 24.4 J/(K·mol of atoms). The lowest gap in the spectrum runs from 89 to 108 cm⁻¹.", "It's calculated as a metal, without LO–TO splitting, so if the real crystal has a gap, the top of each band of modes may be too low.", "The dispersion's lines are in the reciprocal axes of the conventional cell, and run from Γ up to the wave that doubles the primitive cell. A point with * is interpolated, which is least sure for the lowest branches, and can make a real mode imaginary. A mode with * that lies below the lowest calculated one may be the interpolation's own error. Here the interpolation may well make the lowest modes too soft.", "The remaining notes are on the crystal's structure and ground state.", "The ground state's bands, in r²SCAN+rVV10, touch or overlap only slightly, and that functional can close a real gap."]}, "run_times": {"this_property": ["Our DFT code, r²SCAN+rVV10 single point, 197 runs: from 24 s (16 atoms, 72 k-points) to 5.4 min (32 atoms, 96 k-points) on 16 vCPUs (AMD EPYC), summing to 6.6 h.", "phonopy, phonon spectrum and thermal properties from given force constants (16 atoms): 2 s on 4 vCPUs (AMD EPYC).", "phonopy, phonon density of states from given force constants (16 atoms): 1 s on 4 vCPUs (Intel Xeon).", "phonopy, phonon dispersion from given force constants (16 atoms): 1 s on 4 vCPUs (Intel Xeon).", "Together these used 106 vCPU-hours."]}}